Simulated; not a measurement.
{"formula": "ThPa4O10", "space_group": "R-3m", "property": "relaxed structure and formation energy", "method": {"name": "r²SCAN", "program": "dft", "known_error": "On compounds of Pa to Cm in our tests, with or without rVV10, it missed over 50 measured formation enthalpies by 0.07 to 0.08 eV per atom and 147 volumes by 2.2% on average. Its competing phases and elements may have used any of our builds. Put on one zero, their energies agreed within 0.13 meV per atom in nine of ten, but about one magnetic run in fifty ended in another state."}, "notes": ["A learned potential took the relaxation's first steps, and DFT finished it. No distortion of lower symmetry was looked for, except any that an order of spins or orbitals brings, so the crystal may be unstable against one.", "The values with spin–orbit coupling rest on a further run, with no atom moved and the spins started along c. All the others leave it out. With Pa to Cm we haven't tested the coupling's effect on the formation energy against measurement, and it can differ much between functionals and between programs.", "The hull is built from a list of measured and predicted phases of these elements, in the same method. Most of those were relaxed by a learned potential and then loosely by DFT, which in a few left the potential's cell as it was.", "In our tests the cohesive energies of Th to Cm missed by up to 1 eV per atom.", "The states at the Fermi level are averaged over about 0.1 eV.", "A label such as Pa1 counts that element's sites, in the structure's order.", "The formation energy is relative to fcc Th, tetragonal Pa and O₂ molecules.", "Our list of phases has no other structure of this formula, so none was compared.", "Few compounds of Pa have been made, so a missing competing phase is likelier than usual.", "A partly filled 5f shell has several states in r²SCAN, and a calculation can end in one that is up to 0.1 eV per atom above the lowest, with another gap and another ranking of the magnetic orders.", "The moments on protactinium are the spins alone, without the orbital moment, which opposes the spin and is usually as large or larger. The real moments on protactinium, and their order, may be quite different, or they may vanish.", "Thorium and protactinium have no stable isotopes, so this crystal is radioactive.", "r²SCAN can give a metal moments that are too large, or that the real one lacks, and can choose the wrong order."], "caution": "Some of these results are doubtful; see the notes after them.", "structure": {"cell": {"a": 3.877, "c": 47.501}, "sites": [["Th", "3a", 0, 0, 0], ["Pa", "6c", 0, 0, 0.1993], ["Pa", "6c", 0, 0, 0.4011], ["O", "6c", 0, 0, 0.0517], ["O", "6c", 0, 0, 0.1498], ["O", "6c", 0, 0, 0.2488], ["O", "6c", 0, 0, 0.3512], ["O", "6c", 0, 0, 0.4502]], "relaxed_in": "r²SCAN", "before_relaxation": {"source": "a calculated one from the Alexandria database", "space_group": "R-3m", "cell": {"a": 3.885, "c": 47.678}, "sites": [["Th", "3a", 0, 0, 0], ["Pa", "6c", 0, 0, 0.1994], ["Pa", "6c", 0, 0, 0.4013], ["O", "6c", 0, 0, 0.0516], ["O", "6c", 0, 0, 0.1499], ["O", "6c", 0, 0, 0.2488], ["O", "6c", 0, 0, 0.3513], ["O", "6c", 0, 0, 0.4505]]}}, "values": {"formation_energy_eV_per_atom": -3.895, "energy_above_hull_meV_per_atom": 10, "cohesive_energy_eV_per_atom": 7.89, "band_gap_eV": 0.0, "states_at_fermi_level_per_eV_per_atom": 0.34, "unenhanced_sommerfeld_coefficient_mJ_per_K2_per_mol_of_atoms": 0.81, "density_g_per_cm3": 10.6, "volume_Å3_per_atom": 13.74, "magnetic_order": "antiferromagnetic", "kind_of_order_is_decided_in_this_method": true, "net_moment_μB_per_formula_unit": 0.0, "formation_energy_with_spin_orbit_eV_per_atom": -3.912, "band_gap_with_spin_orbit_eV": 0.0, "states_at_fermi_level_with_spin_orbit_per_eV_per_atom": 0.67, "dimensions_of_bonding": 3, "is_polar": false, "nearest_neighbours_Å": {"Pa–O": 2.33, "Th–O": 2.39}, "neighbours": {"Th": "8 O (6 at 2.39 and 2 at 2.46 Å) [ThO₈ cube]", "Pa1 and Pa2": "8 O at 2.33 to 2.38 Å [PaO₈ cube]", "O1": "3 Pa at 2.37 Å and 1 Th at 2.46 Å", "O2, O3 and O5": "4 Pa at 2.33 to 2.38 Å", "O4": "1 Pa at 2.37 Å and 3 Th at 2.39 Å"}, "shortest_distances_of_other_pairs_Å": {"Pa–Pa": 3.83, "Th–Th": 3.88, "Th–Pa": 3.92}, "lowest_mixture_of_other_formulas": [{"formula": "PaO2", "space_group": "Fm-3m", "share_of_atoms": 0.8, "formation_energy_eV_per_atom": -3.833, "structure_is_from": "the Materials Project"}, {"formula": "ThO2", "space_group": "Fm-3m", "share_of_atoms": 0.2, "formation_energy_eV_per_atom": -4.194, "structure_is_from": "the Materials Project"}], "energy_above_that_mixture_meV_per_atom": 10}, "notes_on_the_results": {"notes": ["Through its 8 O, Th shares edges with 6 Th and 6 Pa. Through its 8 O, Pa1 shares edges with 12 Pa. Through its 8 O, Pa2 shares edges with 3 Th and 9 Pa.", "The relaxed crystal is itself among the listed phases, one from Alexandria.", "r²SCAN puts the filled 5f levels of protactinium too high and the empty ones too low, which can close a gap. Such salts are usually insulators, so the real crystal may well have a gap.", "Spin–orbit coupling's change in the states at the Fermi level is so large that it may come from a sharp peak in the density of states, and is then unreliable.", "Spin–orbit coupling takes its largest spin moment from 0.65 to 0.43 μB."]}, "run_times": {"relaxation_and_ground_state": ["The learned potential PET-MAD, first guess at the structure, which DFT may not use (15 atoms): 7 s on 4 vCPUs (AMD EPYC).", "r²SCAN single point, 5 runs (15 atoms, spin-polarised): from 63 s (196 k-points, light settings) to 10 min (169 k-points, light settings) on 4 vCPUs (Intel Xeon), summing to 20 min.", "r²SCAN single point, 3 runs (30 atoms, 100 k-points, spin-polarised, light settings): 85 s to 2.7 min each on 16 vCPUs, summing to 5.5 min.", "r²SCAN relaxation (15 atoms, 200 k-points, spin-polarised, 7 steps): 13 s on 16 vCPUs (AMD EPYC).", "r²SCAN single point, 5 runs (15 atoms, light settings): from 17 s (169 k-points) to 39 s (169 k-points, spin-polarised) on 4 vCPUs (Intel Xeon), summing to 2.4 min.", "r²SCAN single point, 12 runs (spin-polarised): from 11 s (30 atoms, 100 k-points, light settings) to 1.7 min (30 atoms, 98 k-points, light settings) on 16 vCPUs, summing to 9.2 min.", "r²SCAN relaxation, 2 runs (spin-polarised, 8 steps): 3.6 min (30 atoms, 100 k-points) and 4.6 min (15 atoms, 200 k-points) on 16 vCPUs (Intel Xeon).", "r²SCAN single point with band energies (30 atoms, 289 k-points, bands at 83 k-points, spin-polarised): 70 s on 16 vCPUs (Intel Xeon).", "r²SCAN single point with density of states (30 atoms, 64 k-points, 512-point k-mesh for the density of states, spin-polarised): 56 s on 16 vCPUs (Intel Xeon).", "r²SCAN+SOC single point with density of states (30 atoms, 64 k-points, 512-point k-mesh for the density of states): 2.1 min on 16 vCPUs (Intel Xeon).", "Together these used 8.8 vCPU-hours."]}}